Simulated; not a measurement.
{"title": "A matched pair for the selective deposition of Mo: MoOCl₄, with EtOH as the inhibitor, on TiN(100) and on Al₂O₃", "precursor": "MoOCl₄ [tetrachlorooxomolybdenum]", "inhibitor": "EtOH [ethanol]", "co-reactant": "H₂ [hydrogen]", "series": ["Selective deposition: each precursor, after EtOH [ethanol], on two surfaces. The first is bare TiN(100), and the second is amorphous Al₂O₃ with 7.2 OH per nm²", "Selective deposition: MoOCl₄ [tetrachlorooxomolybdenum], after each inhibitor, on two surfaces. The first is bare TiN(100), and the second is amorphous Al₂O₃ with 7.2 OH per nm²"], "method": "Plane-wave PAW DFT, on periodic slabs. Learned potentials quenched any glass and proposed the poses and paths, and r²SCAN+rVV10 refined the lowest, so it gives the structures, bond lengths and charges. The other functionals' energies are single points on those structures, with hybrids only where the slab has a gap. A lower pose or path may exist, and only a few sorts of first reaction were searched. On a layer those were up to three sorts at what is left of the surface, and one attack on the inhibitor.", "known_errors": "Such calculations failed our test of whether they predict a measured selectivity. A kinetic rule, which we fixed beforehand, turned their energies into a call of growth on one surface, on the other, or with no selectivity. It was right for 22 of 50 published cases (44%), where always saying “no selectivity” is right for 25. Of the 25 selective cases it got 6 and had 3 backwards, and it called 9 of the other 25 selective. Where all the functionals agreed it was right for 19 of 38. On 24 further cases it got 11, as does that same guess. This tests the slabs, the energies and that rule together, and says nothing of any one energy's accuracy. The simpler comparisons of rates that are given here weren't tested themselves, and neither they nor the methods' agreement should be read as a forecast of whether or where a film grows. Each surface is one small, ideal patch, which is taken to stay as it is. A rate is that of the most reactive site that was found, however scarce, so a face with few such sites can seem as reactive as one with many. Steps, grain boundaries, dirt, later reactions, the precursor's decomposition in the gas and the growth of nuclei are left out, so a ratio of first steps' rates isn't a film's selectivity. This method's transition states missed our check against measurements: r²SCAN+rVV10 put 18 of 19, mostly of small molecules on silicon and metals, lower against the gas than experiments do, and was off by 0.38 eV on average (76% of their mean size, or 3.7 decades in a rate at 250 °C), and rev-vdW-DF2 by 0.30 eV (59%). A second check judged r²SCAN+rVV10's mean errors by pass marks that we fixed beforehand. Its measurements are mostly of small molecules, and its desorptions mostly of weakly bound ones, near 200 K. The 55 free-energy barriers to desorption from metals were 22% off, mostly too high, which passes, but is no better than guessing one value for all (rev-vdW-DF2 was 30% off, mostly too low, and misses). Without Au and Ag r²SCAN+rVV10's error is 32%, which would miss. The 31 on bare oxides and graphite were 18% off, which passes (rev-vdW-DF2 was 29% off, and misses). The 20 prefactors of desorption were 1.5 decades off, mostly too high, which only just passes, but is no better than guessing one value for all. The 16 free-energy barriers to a first reaction on metals were 26% off, mostly too low, which misses (rev-vdW-DF2 was 26% off, mostly too low, and misses). The 14 free-energy barriers to a layer's decomposition on metals were 51% off, mostly too high, which misses, and is no better than guessing one value for all (rev-vdW-DF2 was 50% off, and misses). The worst was four times too high, in a perfect layer that left its fragments no free site, and 3 more layers gave no value. The 10 chances that a precursor reacts at a collision were 4.2 decades off, too high in 8, which misses, and is no better than guessing one value for all (rev-vdW-DF2 was 4.0 decades off, too high in 8, and misses). About half of those references are our estimates from the dose that saturates a face, whereas the calculation is for its best site. The 12 chances that H₂ or CH₄ reacts at a collision with a metal were 1.6 decades off, too high in 12, which passes (rev-vdW-DF2 was 1.0 decades off, too high in 10, and passes). The 43 full layers' densities were 27% off, which misses. On metals the outcome was right for 42 of 43 molecules that react on heating, and 18 of 27 that leave whole, which misses. Another 5 of its slowest cases hadn't ended. No rate was checked for a precursor of Mo, Ru or Hf, on a native oxide, or for any precursor on a layer. The Al₂O₃ slab isn't in its lowest form. The values here count from the slab as it was prepared, unless they say otherwise.", "definitions": "Energies are electronic ones, in eV, with no zero-point term. A binding energy, a top and a reaction energy count from the surface and the molecule apart, and are negative where they lie lower. A reaction's top is its highest saddle, or what stands in for one, and its products may lie higher still. Its barrier is that top above the whole molecule's bound state, as it's given. No barrier was searched between that state and the gas or a path's start, so the desorption barrier is taken as the binding's size. A reaction's values are those of the site where its path was followed, and its product may lie lower at another. A table of the fastest reaction's rates takes each method's own fastest at each temperature. But on a layer each reaction's way in from the gas was followed too, and gives the top where it's the harder step. A layer's loss counts from the intact layer, with any co-reactant apart. It's that of one of the better-held molecules, so a weaker one may go sooner, and the last ones later. A method that has no value for it is given r²SCAN+rVV10's in the fates. Those and the uptakes are a freshly dosed layer's, before any co-reactant. A star marks what is bound to the surface, and ·H a molecule or ligand that has taken up a hydrogen.", "rates": {"about": "Rates are by transition-state theory, from each named method's energies on r²SCAN+rVV10's structures, with a value for each temperature. The spread is the range of the methods' logarithms. rev-vdW-DF2 and optB88-vdW are close kin, so their agreement shows little. Gases are ideal, with their translation, rigid rotation, symmetry number and spin. Calculated vibrations are r²SCAN+rVV10's harmonic ones, of the whole molecule and of the surface's light atoms that it engages. A small imaginary one counts as real, and any under 50 cm⁻¹ is raised to that. Vibrations from the clean face are r²SCAN+rVV10's harmonic ones for the same sort of state without the inhibitor, so they leave out any entropy that crowding takes. Estimated vibrations come from a rule of ours, which turns a gas's rigid motions into soft vibrations and is fitted to calculated ones, so their prefactors are only typical ones. On 919 calculated states, most of them outside that fit, it misses the free energy's thermal part by 12% on average (about 13-fold in a rate at 280 °C), and by far more with bulky ligands, so it's shifted to match a like calculated state where there is one. Every site is taken to cover 0.2 nm², to match the calculated one, to ignore its neighbours and to trap each molecule that strikes it while it's empty. Desorption follows from that by detailed balance. “At once” marks a constant over kT/h, about 10¹³ s⁻¹, where this theory fails and no spread is given. A reaction's rate is how fast an unreacted site is converted for good, if that were its only reaction. A product can fall back until its by-product leaves, or until a further step uses it up, which is assumed to take a second. Only the time that a site spends unreacted is counted, so a rate can exceed that step's. A layer's group that leaves as a molecule counts as lost only once it's in the gas. An H atom that splits off an arriving molecule on a metal is assumed not to return. The rate includes the wait for a molecule, so it can't exceed the collisions, and methods that all reach that limit may still differ on the barrier. Tunnelling, other conformers and a weakly bound molecule's free gliding are left out, so the spread isn't the whole error. These are single steps on an ideal face, and not rates of growth.", "celsius": [250, 400, 550], "pressures_Pa": {"precursor": 10, "inhibitor": 100, "co-reactant": 100}}, "surfaces": {"TiN(100)": {"is": "bare TiN(100)", "work_function_eV": {"r²SCAN+rVV10": 2.79}}, "Al₂O₃": {"is": "amorphous Al₂O₃ with 7.2 OH per nm²", "note": "This is one patch of 1.1 nm² of one glass, whose sites differ from each other and from other patches'.", "slab's_band_edges_from_the_vacuum_eV": {"r²SCAN+rVV10": {"highest_filled": -6.72, "lowest_empty": -2.14}, "HSE06-D3(BJ)": {"highest_filled": -7.6, "lowest_empty": -1.92}}}}, "precursor_on_the_clean_surfaces": {"TiN(100)": {"cell": "1.16 nm², 104 atoms before the gas, 3×3 k-points and 540 eV", "doubts": ["Some of these results are doubtful; see the notes after them."], "whole_molecule": {"held_by": "1 bond between its O and the face's Ti, 3 bonds between its Cl and the face's Ti and 1 bond between its Mo and the face's N", "shortest_distances_Å": {"its O to the face's Ti": 1.75, "its Cl to the face's Ti": 2.41}, "its_most_stretched_bond": "Mo–O, by 22%", "bader_charge_of_the_bound_molecule_e": -1.71, "binding_energy_eV": {"r²SCAN+rVV10": -6.12, "rev-vdW-DF2": -5.04, "optB88-vdW": -5.32, "spread": "1.08 eV (18%)"}, "vibrations": "calculated", "desorption": {"log10_prefactor_per_second_at_400_C": 18.3, "log10_rate_constant_per_second": {"r²SCAN+rVV10": [-39.4, -26.5, -18.4], "rev-vdW-DF2": [-29.1, -18.5, -11.8], "optB88-vdW": [-31.7, -20.5, -13.5], "spread": [10.3, 8.0, 6.6]}}}, "fastest_reaction_by_r²SCAN+rVV10_at_400_C": {"equation": "MoOCl₄ → MoOCl₃* + Cl*", "doubts": ["Some of these results are doubtful; see the notes after them."], "sort": "scission of its Mo–Cl bond", "lengths_at_its_top_Å": {"Mo–Cl, parting": 3.35}, "bader_charge_of_the_gas's_atoms_at_its_end_e": -2.06, "reaction_energy_eV": {"r²SCAN+rVV10": -6.42, "rev-vdW-DF2": -5.38, "optB88-vdW": -5.67, "spread": "1.04 eV (16%)"}, "vibrations": "calculated", "log10_prefactor_per_second_at_400_C": 12.6, "notes_on_the_results": {"doubts": ["By r²SCAN+rVV10 at 400 °C its product mostly falls back, so its rate rests on the assumed further step, and would be higher if that is quicker."]}}, "notes_on_the_results": {"doubts": ["The bound molecule has a bond far longer than in the gas (Mo–O, by 22%), so it's only loosely called whole."]}}, "Al₂O₃": {"cell": "1.11 nm², 111 atoms before the gas, 1×1 k-points and 540 eV", "doubts": ["Some of these results are doubtful; see the notes after them."], "whole_molecule": {"held_by": "1 bond between its Mo and the face's O, 2 hydrogen bonds between its Cl and the face's H and 1 hydrogen bond between its O and the face's H", "shortest_distances_Å": {"its Mo to the face's O": 2.04, "its Cl to the face's H": 2.07, "its O to the face's H": 2.22}, "its_most_stretched_bond": "Mo–Cl, by 12%", "bader_charge_of_the_bound_molecule_e": -0.23, "binding_energy_eV": {"r²SCAN+rVV10": -1.62, "rev-vdW-DF2": -1.32, "optB88-vdW": -1.55, "HSE06-D3(BJ)": -1.74, "spread": "0.42 eV (26%)"}, "vibrations": "calculated", "desorption": {"log10_prefactor_per_second_at_400_C": 17.5, "log10_rate_constant_per_second": {"r²SCAN+rVV10": [3.6, 6.7, 8.7], "rev-vdW-DF2": [6.5, 9.0, 10.5], "optB88-vdW": [4.3, 7.2, 9.1], "HSE06-D3(BJ)": [2.4, 5.8, 7.9], "spread": [4.1, 3.2, 2.6]}}}, "fastest_reaction_by_r²SCAN+rVV10_at_400_C": {"equation": "O–H* + MoOCl₄ → O–MoOCl₃* + HCl", "sort": "exchange of its Cl with the face's O–H", "lengths_at_its_top_Å": {"O–H, parting": 1.22, "H–Cl, forming": 1.55, "Mo–O, forming": 1.88}, "reaction_energy_with_the_by_product_in_the_gas_eV": {"r²SCAN+rVV10": -1.16, "rev-vdW-DF2": -0.96, "optB88-vdW": -1.11, "HSE06-D3(BJ)": -1.36, "spread": "0.40 eV (34%)"}, "the_same_with_the_product_settled_to_a_lower_form_which_the_rates_do_not_use_eV": {"r²SCAN+rVV10": -1.3, "rev-vdW-DF2": -1.1, "optB88-vdW": -1.3, "HSE06-D3(BJ)": -1.56, "spread": "0.46 eV (35%)"}, "desorption_barrier_of_the_by_product_eV": {"r²SCAN+rVV10": 0.53, "rev-vdW-DF2": 0.45, "optB88-vdW": 0.54, "HSE06-D3(BJ)": 0.54, "spread": "0.09 eV (17%)"}, "vibrations": "calculated", "log10_prefactor_per_second_at_400_C": 13.2}, "other_reactions": [{"equation": "MoOCl₄ → MoOCl₃* + Cl*", "doubts": ["Some of these results are doubtful; see the notes after them."], "r²SCAN+rVV10": {"reaction_energy_eV": -1.38}, "notes_on_the_results": {"doubts": ["At 400 °C its product mostly falls back.", "Its saddle is very loose, or another motion's."]}}], "notes_on_the_results": {"doubts": ["One of the face's protons moved to, or well towards, another atom under the bound molecule. The binding includes that, and no barrier to it was searched for."]}}}, "inhibitor_on_the_clean_surfaces": {"TiN(100)": {"cell": "1.16 nm², 104 atoms before the gas, 3×3 k-points and 540 eV", "whole_molecule": {"held_by": "1 bond between its O and the face's Ti and 1 hydrogen bond between its H and the face's N", "shortest_distances_Å": {"its O to the face's Ti": 2.28, "its H to the face's N": 2.18}, "bader_charge_of_the_bound_molecule_e": -0.03, "binding_energy_eV": {"r²SCAN+rVV10": -0.9, "rev-vdW-DF2": -0.77, "optB88-vdW": -0.86, "spread": "0.13 eV (14%)"}, "vibrations": "calculated", "desorption": {"log10_prefactor_per_second_at_400_C": 16.4, "log10_rate_constant_per_second": {"r²SCAN+rVV10": [9.0, 10.7, 11.7], "rev-vdW-DF2": [10.2, 11.6, 12.5], "optB88-vdW": [9.4, 11.0, 11.9], "spread": [1.2, 0.9, 0.8]}}}, "fastest_reaction_by_r²SCAN+rVV10_at_400_C": {"equation": "EtOH → OEt* + H*, by O–H scission, with the H going to the face's N", "doubts": ["Some of these results are doubtful; see the notes after them."], "sort": "scission of its O–H bond at the face's N", "lengths_at_its_top_Å": {"O–H, parting": 1.27, "H–N, forming": 1.26}, "bader_charge_of_the_gas's_atoms_at_its_end_e": -0.27, "reaction_energy_eV": {"r²SCAN+rVV10": -0.86, "rev-vdW-DF2": -0.66, "optB88-vdW": -0.77, "spread": "0.20 eV (23%)"}, "vibrations": "calculated", "log10_prefactor_per_second_at_400_C": 12.7, "notes_on_the_results": {"doubts": ["By r²SCAN+rVV10 at 400 °C its H could return within a second, so its rate holds only if that H is carried off."]}}, "other_reactions": [{"equation": "EtOH → C₂H₅O* + H*, by C–H scission, with the H going to the face's N", "r²SCAN+rVV10": {"reaction_energy_eV": 0.15}, "notes_on_the_results": {"doubts": ["At 400 °C its product mostly falls back."]}}, {"equation": "EtOH → C₂H₅O* + H*, by C–H scission, on the face's metal atoms", "r²SCAN+rVV10": {"reaction_energy_eV": -0.38}}]}, "Al₂O₃": {"cell": "1.11 nm², 111 atoms before the gas, 1×1 k-points and 540 eV", "whole_molecule": {"held_by": "1 bond between its O and the face's Al", "shortest_distances_Å": {"its O to the face's Al": 1.98}, "bader_charge_of_the_bound_molecule_e": 0.0, "binding_energy_eV": {"r²SCAN+rVV10": -1.18, "rev-vdW-DF2": -1.04, "optB88-vdW": -1.17, "HSE06-D3(BJ)": -1.09, "ωB97M-V": -1.19, "spread": "0.15 eV (13%)"}, "vibrations": "calculated", "desorption": {"log10_prefactor_per_second_at_400_C": 17.0, "log10_rate_constant_per_second": {"r²SCAN+rVV10": [7.1, 9.3, 10.7], "rev-vdW-DF2": [8.5, 10.4, 11.6], "optB88-vdW": [7.2, 9.4, 10.7], "HSE06-D3(BJ)": [7.9, 10.0, 11.2], "ωB97M-V": [6.9, 9.2, 10.6], "spread": [1.6, 1.2, 1.0]}}}, "fastest_reaction_by_r²SCAN+rVV10_at_400_C": {"equation": "OH* + EtOH → OEt* + H₂O", "sort": "condensation of its O–H with the face's O–H group", "lengths_at_its_top_Å": {"O–H, parting": 1.15, "H–O, forming": 1.29, "Al–O, forming": 1.87}, "desorption_barrier_of_the_by_product_eV": {"r²SCAN+rVV10": 0.51, "rev-vdW-DF2": 0.41, "optB88-vdW": 0.46, "HSE06-D3(BJ)": 0.42, "ωB97M-V": 0.49, "spread": "0.10 eV (20%)"}, "vibrations": "calculated", "log10_prefactor_per_second_at_400_C": 12.7}, "other_reactions": [{"equation": "EtOH → OEt* + H*, by O–H scission", "doubts": ["Some of these results are doubtful; see the notes after them."], "r²SCAN+rVV10": {"reaction_energy_eV": -0.61}, "notes_on_the_results": {"doubts": ["At 400 °C its product mostly falls back.", "Its product is only a shoulder just past the saddle, and no settled form of it was found."]}}]}}, "inhibitor_layers": {"TiN(100)": {"form": "a layer of C₂H₅O from EtOH, held by O–Ti bonds (EtOH → C₂H₅O* + ½ H₂)", "molecules_in_the_cell": 12, "molecules_per_nm2": 6.7, "bonds_to_the_face": {"O–Ti": {"for_each_molecule": 1.0, "mean_Å": 1.82}}, "share_of_the_face_hidden_from_above": 0.98, "widest_opening_from_above_Å": 0.5, "widest_opening_with_one_missing_Å": 2.6, "energy_of_adding_the_first_eV": {"r²SCAN+rVV10": -1.43, "rev-vdW-DF2": -1.22, "optB88-vdW": -1.38, "spread": "0.21 eV (15%)"}, "loss_by_heat": {"equation": "C₂H₅O* → C₂H₅* + O*", "doubts": ["Some of these results are doubtful; see the notes after them."], "reaction_energy_eV": {"r²SCAN+rVV10": 0.72, "rev-vdW-DF2": 0.97, "optB88-vdW": 0.84, "spread": "0.25 eV (35%)"}, "vibrations": "calculated and estimated", "log10_rate_of_crossing_its_top_per_molecule_per_second": {"r²SCAN+rVV10": [-0.5, 2.1], "rev-vdW-DF2": [-4.8, -0.7, 2.0], "optB88-vdW": [-3.9, 0.1, 2.6]}, "notes_on_the_results": {"doubts": ["By r²SCAN+rVV10 at 400 °C its product mostly falls back, so its rate of crossing is an upper limit on its decomposing by this path.", "In C₂H₅O* → C₂H₅* + O* nothing was followed to the gas. Its products lie where the path ended, which may be far above their lowest places. So the molecule may decompose nearly as fast as it crosses that top."]}}, "loss_by_H₂": {"equation": "C₂H₅O* + H₂ → EtOH + H*", "note": "In r²SCAN+rVV10 its top is crossed far faster than this, and the rate is set by the escape of what leaves.", "reaction_energy_with_the_by_product_adsorbed_eV": {"r²SCAN+rVV10": 0.4, "rev-vdW-DF2": 0.48, "optB88-vdW": 0.53, "spread": "0.13 eV (32%)"}, "reaction_energy_with_the_by_product_in_the_gas_eV": {"r²SCAN+rVV10": 2.13, "rev-vdW-DF2": 2.01, "optB88-vdW": 2.23, "spread": "0.22 eV (10%)"}, "vibrations": "calculated", "log10_rate_per_molecule_per_second": {"rev-vdW-DF2": [-11.3, -6.9], "optB88-vdW": [-13.4, -8.6]}}}, "Al₂O₃": {"form": "a layer of C₂H₅O from EtOH, held by O–Al bonds, in place of some of the face's OH (EtOH + OH* → C₂H₅O* + H₂O)", "molecules_in_the_cell": 6, "molecules_per_nm2": 5.4, "bonds_to_the_face": {"O–Al": {"for_each_molecule": 1.5, "mean_Å": 1.82}}, "hydrogen_bonds": {"the face's O–H to its O": {"for_each_molecule": 0.3, "mean_Å": 2.09}}, "share_of_the_face_hidden_from_above": 0.85, "widest_opening_from_above_Å": 1.3, "widest_opening_with_one_missing_Å": 3.6, "face's_protons_left_in_the_cell": {"O–H": 2}, "energy_of_adding_the_first_eV": {"r²SCAN+rVV10": -0.21, "rev-vdW-DF2": -0.22, "optB88-vdW": -0.29, "HSE06-D3(BJ)": -0.25, "ωB97M-V": -0.25, "spread": "0.08 eV (38%)"}, "loss_by_heat": {"equation": "C₂H₅O* + H* → EtOH", "doubts": ["Some of these results are doubtful; see the notes after them."], "reaction_energy_with_the_by_product_in_the_gas_eV": {"r²SCAN+rVV10": 0.92, "rev-vdW-DF2": 0.75, "optB88-vdW": 0.88, "HSE06-D3(BJ)": 0.94, "ωB97M-V": 0.9, "spread": "0.19 eV (21%)"}, "vibrations": "calculated", "log10_rate_per_molecule_per_second": {"r²SCAN+rVV10": [9.1, 10.7, 11.3], "rev-vdW-DF2": [10.6, 11.5, 11.8], "optB88-vdW": [9.3, 10.9, 11.5], "HSE06-D3(BJ)": [9.0, 10.5, 11.2], "ωB97M-V": [9.1, 10.4, 11.0], "spread": [1.6, 1.1, 0.8]}, "notes_on_the_results": {"doubts": ["The step C₂H₅O* + H* → EtOH uses up a cell's 2 remaining acidic H, so by itself it can take at most 2 of its 6 molecules, and only thins the layer.", "The layer is crowded, in that its weakest molecule gains 0.3 eV less than a lone one in r²SCAN+rVV10. Any one molecule's loss can relieve that, so a fast loss may only thin the layer."]}}, "loss_by_H₂": {"equation": "C₂H₅O* + H₂ → EtOH + H*", "doubts": ["Some of these results are doubtful; see the notes after them."], "reaction_energy_with_the_by_product_in_the_gas_eV": {"r²SCAN+rVV10": 2.09, "rev-vdW-DF2": 1.94, "optB88-vdW": 2.14, "HSE06-D3(BJ)": 1.91, "ωB97M-V": 2.12, "spread": "0.23 eV (11%)"}, "vibrations": "calculated", "log10_rate_per_molecule_per_second": {"r²SCAN+rVV10": [-12.0, -7.7], "rev-vdW-DF2": [-10.7, -7.3], "optB88-vdW": [-12.4, -8.0, -5.7], "HSE06-D3(BJ)": [-10.9, -7.7, -5.6], "ωB97M-V": [-12.5, -8.8, -6.6]}, "notes_on_the_results": {"doubts": ["The layer is crowded, in that its weakest molecule gains 0.3 eV less than a lone one in r²SCAN+rVV10. Any one molecule's loss can relieve that, so a fast loss may only thin the layer."]}}}}, "precursor_on_a_full_layer": {"TiN(100)": {"note": "These take the layer as given, though r²SCAN+rVV10 doesn't show it to stay at 550 °C.", "cell": "1.78 nm², with 256 atoms in the slab and its layer, 2×2 k-points and a cutoff of 540 eV", "doubts": ["Some of these results are doubtful; see the notes after them."], "whole_molecule": {"held_by": "the charge that it has traded with the surface, with no bond or hydrogen bond, going by distances", "shortest_distances_Å": {"its O to an inhibitor's H": 2.19}, "height_of_its_Mo_above_the_undisturbed_layer's_highest_heavy_atom_Å": 2.6, "bader_charge_of_the_bound_molecule_e": -0.84, "binding_energy_eV": {"r²SCAN+rVV10": -1.78, "rev-vdW-DF2": -1.41, "optB88-vdW": -1.68, "spread": "0.37 eV (21%)"}, "vibrations": "estimated", "desorption": {"log10_prefactor_per_second_at_400_C": 16.6, "log10_rate_constant_per_second": {"r²SCAN+rVV10": [0.8, 4.4, 6.6], "rev-vdW-DF2": [4.4, 7.1, 8.8], "optB88-vdW": [1.7, 5.1, 7.2], "spread": [3.6, 2.7]}}}, "fastest_reaction_by_r²SCAN+rVV10_at_400_C": {"equation": "MoOCl₄ → MoOCl₃* + Cl*", "doubts": ["Some of these results are doubtful; see the notes after them."], "sort": "scission of its Mo–Cl bond", "lengths_at_its_top_Å": {"Mo–Cl, parting": 3.06}, "reaction_energy_eV": {"r²SCAN+rVV10": -1.7, "rev-vdW-DF2": -1.14, "optB88-vdW": -1.47, "spread": "0.56 eV (33%)"}, "vibrations": "from the clean face and estimated", "log10_prefactor_per_second_at_400_C": 10.9, "notes_on_the_results": {"doubts": ["By r²SCAN+rVV10 at 400 °C its product mostly falls back, so its rate rests on the assumed further step, and would be higher if that is quicker.", "Its product has a MoOCl₃ with no bond to the face or the layer. Whether that would stay wasn't calculated."]}}, "note_on_the_rates": "They take the molecule to wait as the bound ion, whose coverage isn't known. An empty site's rate, which is an upper limit, has a log10 of -2.6 at 400 °C in r²SCAN+rVV10.", "notes_on_the_results": {"doubts": ["The bound precursor is partly or wholly an ion, with no bond to the face or the layer. Such ions repel, so this binding holds only for about one to a cell, and doesn't show that they would fill the sites. No hybrid checked that transfer of charge, which semilocal functionals tend to overstate."]}}, "Al₂O₃": {"note": "These take the layer as given, though r²SCAN+rVV10 doesn't show it to stay at 250 or 400 or 550 °C.", "cell": "1.11 nm², with 147 atoms in the slab and its layer, 1×1 k-points and a cutoff of 540 eV", "not_searched": ["The clean face's reaction MoOCl₄ → MoOCl₃* + Cl* wasn't searched here."], "whole_molecule": {"held_by": "no bond or hydrogen bond, going by distances", "shortest_distances_Å": {"its Cl to an inhibitor's H": 2.84}, "height_of_its_Mo_above_the_undisturbed_layer's_highest_heavy_atom_Å": 0.8, "bader_charge_of_the_bound_molecule_e": -0.23, "binding_energy_eV": {"r²SCAN+rVV10": -0.52, "rev-vdW-DF2": -0.49, "optB88-vdW": -0.73, "HSE06-D3(BJ)": -0.52, "spread": "0.24 eV (46%)"}, "vibrations": "estimated", "desorption": {"log10_rate_constant_per_second": {"r²SCAN+rVV10": [13.0, "at once", "at once"], "rev-vdW-DF2": ["at once", "at once", "at once"], "optB88-vdW": [11.0, 12.2, 13.0], "HSE06-D3(BJ)": [12.9, "at once", "at once"]}}}, "other_reactions": [{"equation": "O–H* + MoOCl₄ → O–MoOCl₃* + HCl", "doubts": ["Some of these results are doubtful; see the notes after them."], "r²SCAN+rVV10": {"reaction_energy_with_the_by_product_in_the_gas_eV": -0.42}, "notes_on_the_results": {"doubts": ["Its saddle wasn't followed down to the reactants and the products.", "The search moved inhibitors by up to 2.0 Å across the face, and the energies include that. No barrier to those moves was calculated, so the layer may block more than this shows.", "Other bonds changed too, or an inhibitor was pushed up, and the energies include that."]}}]}}, "precursor_on_a_layer_with_one_molecule_missing": {"TiN(100)": {"note": "These take the layer as given, though r²SCAN+rVV10 doesn't show it to stay at 550 °C.", "cell": "1.78 nm², with 248 atoms in the slab and its layer, 2×2 k-points and a cutoff of 540 eV", "not_searched": ["The products of scission of its Mo–Cl bond didn't keep their bonds as DFT relaxed them."], "whole_molecule": {"held_by": "bonding of its O to the face's Ti, bonding of its Cl to the face's Ti and bonding of its Mo to an inhibitor's O", "shortest_distances_Å": {"its Cl to the face's Ti": 2.39, "its O to the face's Ti": 1.74}, "height_of_its_Mo_above_the_undisturbed_layer's_highest_heavy_atom_Å": -1.2, "bader_charge_of_the_bound_molecule_e": -1.43, "binding_energy_eV": {"r²SCAN+rVV10": -3.2, "rev-vdW-DF2": -2.04, "optB88-vdW": -2.47, "spread": "1.16 eV (36%)"}, "vibrations": "estimated", "desorption": {"log10_prefactor_per_second_at_400_C": 18.9, "log10_rate_constant_per_second": {"r²SCAN+rVV10": [-11.2, -4.4, -0.2], "rev-vdW-DF2": [0.0, 6.9], "optB88-vdW": [1.0]}}}, "fastest_reaction_by_r²SCAN+rVV10_at_400_C": {"equation": "[C₂H₅O]* + MoOCl₄ → Cl* + [C₂H₅O]MoOCl₃, where the inhibitor's group is in square brackets", "doubts": ["Some of these results are doubtful; see the notes after them."], "sort": "an attack at the O that anchors the inhibitor, with a ligand going to the face's Ti", "reaction_energy_with_the_by_product_in_the_gas_eV": {"r²SCAN+rVV10": -0.48, "rev-vdW-DF2": -0.49, "optB88-vdW": -0.41, "spread": "0.08 eV (17%)"}, "vibrations": "estimated", "notes_on_the_results": {"doubts": ["Its energy rises all the way to its products, with no transition state.", "The surface without what leaves was built afresh from the undisturbed layer, which gave a lower form than the search's own. No path to that form was searched.", "In that form its ligand is on a like atom near the one that its path reached."]}}}, "Al₂O₃": {"note": "These take the layer as given, though r²SCAN+rVV10 doesn't show it to stay at 250 or 400 or 550 °C.", "cell": "1.11 nm², with 141 atoms in the slab and its layer, 1×1 k-points and a cutoff of 540 eV", "not_searched": ["The clean face's reaction MoOCl₄ → MoOCl₃* + Cl* wasn't searched here."], "whole_molecule": {"held_by": "bonding of its O to the face's Al", "shortest_distances_Å": {"its O to the face's Al": 2.3}, "height_of_its_Mo_above_the_undisturbed_layer's_highest_heavy_atom_Å": 0.0, "bader_charge_of_the_bound_molecule_e": -0.35, "binding_energy_eV": {"r²SCAN+rVV10": -0.87, "rev-vdW-DF2": -0.78, "optB88-vdW": -1.07, "HSE06-D3(BJ)": -0.79, "spread": "0.29 eV (33%)"}, "vibrations": "estimated", "desorption": {"log10_prefactor_per_second_at_400_C": 17.5, "log10_rate_constant_per_second": {"r²SCAN+rVV10": [9.5, 11.3, 12.4], "rev-vdW-DF2": [10.4, 12.0, 13.0], "optB88-vdW": [7.6, 9.9, 11.2], "HSE06-D3(BJ)": [10.3, 11.9, 12.9], "spread": [2.8, 2.1, 1.8]}}}, "fastest_reaction_by_r²SCAN+rVV10_at_400_C": {"doubts": ["Some of these results are doubtful; see the notes after them."], "sort": "an attack at the O that anchors the inhibitor, with a ligand going to the face's Al", "lengths_at_its_top_Å": {"Mo–Cl, parting": 2.43, "Mo–O, forming": 3.02, "Cl–Al, forming": 2.69}, "reaction_energy_with_the_by_product_in_the_gas_eV": {"r²SCAN+rVV10": -0.45, "rev-vdW-DF2": -0.4, "optB88-vdW": -0.34, "HSE06-D3(BJ)": -0.48, "spread": "0.14 eV (31%)"}, "vibrations": "estimated", "log10_prefactor_per_second_at_400_C": 13.2, "notes_on_the_results": {"doubts": ["Its saddle is so flat that the precursor's and the reacting atoms' vibrations show no unstable mode, so it may be only a shoulder.", "The surface without what leaves was built afresh from the undisturbed layer, which gave a lower form than the search's own. No path to that form was searched.", "In that form its ligand is on a like atom near the one that its path reached."]}}}}, "comparison": {"about": "These are calculated steps on ideal slabs, and no forecast of whether or where a film grows, even where the methods agree. A rule that we built on such steps called 22 of 50 published cases of selective deposition rightly (44%), where always saying “no selectivity” gets 25. What follows comes from the same states as the rates above. The precursor's uptake is how often an empty site gains it for at least a second. Where the bound molecule stays that long, every collision is assumed to count, less any that a calculated saddle before that state turns back. Otherwise it's the collisions times the chance of its likeliest reaction that leaves its central atom there. It has a range where a product can fall back or carry that atom off, or where the whole molecule, if it ignored its neighbours, would fill most sites but leaves within a second, as the further step that uses that state up takes a second or no time. Where r²SCAN+rVV10 has a by-product leave within that second, its calculated exit is the further step, and gives no range. By our own criterion the inhibitor stays where a lone molecule takes the layer's form within 100 s at 100 Pa, and then can't return to the gas within a second. A form that loses an H to a metal, or an acidic one to a bare metallic nitride's N or a metal's adsorbed O (whose hop to the metal is assumed), stays instead unless it's over 0.2 eV uphill in free energy, with that H adsorbed or gone as H₂ at 0.1 Pa, and always where we lack the H's energy. The layer is then taken to be complete, unless heat removes one of its molecules, or takes one over the top of a scission on a metal (other than a β hydrogen's), within a second, which may only thin it, and the precursor then has no rate. Nor has it where a form that wouldn't last crosses such a top, or loses one of two fragments other than H, sooner than it returns to the gas. Otherwise, where no form stays the surface is taken to be clean, though a few molecules may still break there, and where only another form does, whose layer wasn't calculated, the precursor has no rate. A layer is full by our own cut-off on what a further molecule gains, and a missing molecule's site is as it was before the inhibitor came. Further bonds, cross-links and reactions of a molecule's leftover ligands are left out, and only a few sorts of loss were searched. A form that has given off a by-product is assumed not to return, though on a hydroxylated oxide it might, by taking a neighbouring OH's proton.", "the_inhibitor's_fate": {"TiN(100)": {"r²SCAN+rVV10": ["stays", "stays", "thins or decomposes"], "rev-vdW-DF2": ["stays", "stays", "thins or decomposes"], "optB88-vdW": ["stays", "thins or decomposes", "thins or decomposes"]}, "Al₂O₃": {"r²SCAN+rVV10": ["is thinned by heat", "is thinned by heat", "is thinned by heat"], "rev-vdW-DF2": ["is thinned by heat", "is thinned by heat", "is thinned by heat"], "optB88-vdW": ["is thinned by heat", "is thinned by heat", "is thinned by heat"], "HSE06-D3(BJ)": ["is thinned by heat", "is thinned by heat", "is thinned by heat"], "ωB97M-V": ["is thinned by heat", "is thinned by heat", "is thinned by heat"]}}, "log10_of_the_precursor's_uptake_on_TiN(100)_over_that_on_Al₂O₃": {"without the inhibitor": {"r²SCAN+rVV10": [0.0, 0.0, 0.0], "rev-vdW-DF2": [0.0, 0.0, 0.0], "optB88-vdW": [0.0, 0.0, 0.0], "spread": [0.0, 0.0, 0.0]}}, "at_400_C": {"the inhibitor": "By r²SCAN+rVV10, on TiN(100) the inhibitor stays, and on Al₂O₃ it is thinned by heat. On TiN(100) the layer's form lasts only if the H that it loses is carried off. On TiN(100) heat breaks up a better-held molecule of the layer in very roughly 10^1 s (C₂H₅O* → C₂H₅* + O*, +0.7 eV), though its fragments may rejoin. What that leaves can differ from the calculated gap. On Al₂O₃ heat removes a better-held molecule of the layer in about 10^-11 s (C₂H₅O* + H* → EtOH, +0.9 eV), but that uses up the acidic H, and so only thins it. What that leaves can differ from the calculated gap. By optB88-vdW, on TiN(100) it thins or decomposes.", "without the inhibitor": "By r²SCAN+rVV10, on TiN(100) the precursor binds by 6.1 eV and stays, and is assumed to be taken up at every collision, which is an upper limit, as any barrier on its way in is left out. On TiN(100) its bound state already has a bond far longer than in the gas, and so is partly reacted. On Al₂O₃ the precursor is taken up by reacting (O–H* + MoOCl₄ → O–MoOCl₃* + HCl), at about 10^4 s⁻¹. Its calculated uptake is within tenfold on the two by all 3 methods. It's over 1 s⁻¹ on both by all 3 methods."}}}